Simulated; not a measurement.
{"formula": "Y2FeIr3P4", "space_group": "P-4m2", "property": "orbital make-up of the electronic states", "method": {"name": "r²SCAN, with Löwdin's projections of the states", "program": "our DFT code", "known_error": "In our tests on 61 crystals, our DFT code and VASP agreed within 0.05 eV on a centre and 1 point on a share nine times in ten, but another choice of orbitals often changes a share by 10 to 60% of itself, and typically moves a centre by 0.1 eV, or by 0.3 for an early metal's d and 0.7 for a metal's p."}, "notes": ["Our DFT code projects the states on free atoms' orbitals, made orthogonal by Löwdin's method, and our own script averages over energy, so counts and shares are approximate.", "A shell's centre is the mean energy of the middle 80% of its filled states, over all its element's atoms, and its marks are the means around their 10% and 90% points. Its count includes its share of the bonds, so a formally empty shell has one too.", "Energies are from the Fermi level, and states are counted down to −12 eV, or −17 for Y 4d and P 3p. A shell may have gaps between its marks, so its centre is a mean and needn't be a level. Weight in a distant band can pull a mark far out, and the centre too.", "Densities of states are of both spins, and are converged to about 5%, except beside narrow peaks and in dips. Those at the Fermi level are averaged over about 0.1 eV, so beside a steep edge they take in its tail.", "The rest of the states lies in shells that aren't named, such as most elements' outer s, or in no orbital, as between the atoms. Most metals' empty p shells aren't projected on, so their neighbours' counts and shares take in part of that weight.", "The d shell of Y is wide enough to take in part of the neighbours' states, so its weight in the filled states and at the Fermi level can be too high.", "These states are calculated without spin–orbit coupling, which would split Ir 5d.", "The remaining notes are on the crystal's structure and ground state.", "r²SCAN puts the magnetic metals Cr, Fe and Co too low in energy beside many of their compounds, so one that has been made can seem unstable, most of all where that element is among its competing phases.", "r²SCAN can give a metal moments that are too large, or that the real one lacks, and can choose the wrong order."], "structure": {"cell": {"a": 4.145, "c": 9.298}, "sites": [["Y", "2g", 0, 0.5, 0.259], ["Fe", "1a", 0, 0, 0], ["Ir", "1b", 0.5, 0.5, 0], ["Ir", "2g", 0, 0.5, 0.6147], ["P", "1c", 0.5, 0.5, 0.5], ["P", "1d", 0, 0, 0.5], ["P", "2g", 0, 0.5, 0.8706]], "relaxed_in": "r²SCAN", "starting_structure": "a calculated one from the Alexandria database"}, "values": {"filled_shells": {"Y 4d": {"electrons_per_atom": 2.2, "centre_eV": -3.21, "lower_mark_eV": null, "upper_mark_eV": -0.5}, "Fe 3d": {"electrons_per_atom": 6.8, "centre_eV": -2.44, "lower_mark_eV": -4.6, "upper_mark_eV": -0.5}, "Ir 5d": {"electrons_per_atom": 7.9, "centre_eV": -3.88, "lower_mark_eV": -6.7, "upper_mark_eV": -1.4}, "P 3p": {"electrons_per_atom": 3.6, "centre_eV": -5.27, "lower_mark_eV": -7.7, "upper_mark_eV": -1.4}}, "states_at_the_fermi_level_per_eV_per_atom": 0.47, "mean_states_per_eV_per_atom_in_ranges_from_the_fermi_level": {"−1.5 to 0 eV": 0.54, "−0.3 to 0 eV": 0.43, "0 to 0.3 eV": 0.47, "0 to 1.5 eV": 0.35}, "shares_at_the_fermi_level_percent": {"Fe 3d": 32, "Y 4d": 21, "Ir 5d": 21, "P 3p": 15, "the rest": 11}, "states_at_the_fermi_level_per_eV_per_atom_of_its_element": {"Y 4d": 0.5, "Fe 3d": 1.51, "Ir 5d": 0.33, "P 3p": 0.18}}, "ground_state": {"method": "r²SCAN", "program": "our DFT code", "energy_above_hull_meV_per_atom": 83, "magnetic_order": "antiferromagnetic"}, "notes_on_the_results": {"notes": ["Part of Y 4d lies far down, among the s bands, which pull its lower mark down to −9.8 eV, so that isn't given as a value.", "Within 1.5 eV of the Fermi level the density of states, per eV and atom and averaged over about 0.1 eV, is highest (0.67) at −1.35 eV. Within 1.5 eV of the Fermi level it is lowest (0.16) at +1.25 eV."]}, "run_times": {"this_property": ["Our DFT code, r²SCAN single point with density of states (20 atoms, 7×7×7 k-mesh, 12×12×12 k-mesh for the density of states, spin-polarised): 4.7 min on 16 vCPUs (AMD EPYC)."]}}